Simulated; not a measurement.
{"formula": "Hg2Nb2O7", "space_group": "Fd-3m", "property": "band gap", "method": {"name": "HSE06, without phonons or spin–orbit coupling, but for the values that name the coupling", "program": "dft", "known_error": "In our tests on 25 oxides of early transition metals to which it gave 2 to 4 eV, HSE06 missed the measured gap, mostly an edge of absorption, by 0.4 eV on average, and was usually too wide."}, "notes": ["HSE06's band edges were sought on its k-mesh, at points where the ground state's bands lie at or near their edges, and where its own levels pointed to a narrower gap. So a place that symmetry doesn't fix is usually taken from those bands, and is only rough.", "The change that spin–orbit coupling makes to the gap is from HSE06 made self-consistent with it.", "Coordinates of k are in the reciprocal axes of the conventional cell."], "structure": {"origin_choice": 2, "cell": {"a": 10.483}, "sites": [["Hg", "16c", 0, 0, 0], ["Nb", "16d", 0.5, 0.5, 0.5], ["O", "8a", 0.125, 0.125, 0.125], ["O", "48f", 0.4351, 0.125, 0.125]], "relaxed_in": "r²SCAN", "starting_structure": "a calculated one from the Materials Project"}, "values": {"band_gap_eV": 2.05, "gap_type": "indirect", "valence_top_at": "near k = (0.4, 0.4, 0)", "conduction_bottom_at": "Γ", "least_direct_gap_eV": 2.63, "least_direct_gap_at": "Γ", "band_gap_with_spin_orbit_eV": 1.97, "least_direct_gap_with_spin_orbit_eV": 2.59}, "measured": ["Measured: band gap 1.8 eV (n-type electrode).", "Measured: band gap 1.8 eV."], "ground_state": {"method": "r²SCAN", "program": "dft", "energy_above_hull_meV_per_atom": 0, "band_gap_eV": 1.04, "band_gap_with_spin_orbit_eV": 0.96, "magnetic_order": "none"}, "run_times": {"this_property": ["HSE06 single point with band energies, 2 runs (22 atoms): 14 s (16 k-points, bands at 2 k-points) and 43 s (4×4×4 k-mesh, bands at 1 k-point) on 16 vCPUs (AMD EPYC).", "HSE06+SOC single point with band energies (22 atoms, 16 k-points, bands at 2 k-points): 92 s on 32 vCPUs (AMD EPYC).", "Together these used 64 vCPU-minutes."]}}